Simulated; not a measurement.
{"formula": "Ac3PaP2N8", "space_group": "P-3m1", "property": "relaxed structure and formation energy", "method": {"name": "r²SCAN", "program": "dft", "known_error": "On compounds of Pa to Cm in our tests, with or without rVV10, it missed over 50 measured formation enthalpies by 0.07 to 0.08 eV per atom and 147 volumes by 2.2% on average. Its competing phases and elements may have used any of our builds."}, "notes": ["A learned potential took the relaxation's first steps, and DFT finished it. No distortion of lower symmetry was looked for, except any that an order of spins or orbitals brings, so the crystal may be unstable against one.", "The values with spin–orbit coupling rest on a further run, with no atom moved. All the others leave it out. With Pa to Cm we haven't tested the coupling's effect on the formation energy against measurement, and it can differ much between functionals and between programs.", "In our tests the cohesive energies of Th to Cm missed by up to 1 eV per atom.", "A label such as Ac1 counts that element's sites, in the structure's order.", "Our list of phases has no other structure of this formula, so none was compared.", "Few compounds of Pa have been made, so a missing competing phase is likelier than usual.", "Actinium and protactinium have no stable isotopes, so this crystal is radioactive.", "The gap in r²SCAN is typically 20 to 30% too narrow, by our tests.", "With spin–orbit coupling a gap in r²SCAN is usually too narrow, so it needn't be nearer the real one than the gap without."], "structure": {"cell": {"a": 5.752, "c": 7.31}, "sites": [["Ac", "1a", 0, 0, 0], ["Ac", "2d", "1/3", "2/3", 0.3181], ["Pa", "1b", 0, 0, 0.5], ["P", "2d", "1/3", "2/3", 0.7805], ["N", "2d", "1/3", "2/3", 0.9983], ["N", "6i", 0.1793, 0.8207, 0.6892]], "relaxed_in": "r²SCAN", "before_relaxation": {"source": "a calculated one from the Alexandria database", "space_group": "P-3m1", "cell": {"a": 5.771, "c": 7.331}, "sites": [["Ac", "1a", 0, 0, 0], ["Ac", "2d", "1/3", "2/3", 0.3184], ["Pa", "1b", 0, 0, 0.5], ["P", "2d", "1/3", "2/3", 0.781], ["N", "2d", "1/3", "2/3", 0.9997], ["N", "6i", 0.1791, 0.8209, 0.6895]]}}, "values": {"formation_energy_eV_per_atom": -1.48, "energy_above_hull_meV_per_atom": 0, "cohesive_energy_eV_per_atom": 5.91, "band_gap_eV": 1.91, "gap_is_direct": false, "least_direct_gap_eV": 1.99, "density_g_per_cm3": 8.61, "volume_Å3_per_atom": 14.96, "magnetic_order": "none", "formation_energy_with_spin_orbit_eV_per_atom": -1.483, "band_gap_with_spin_orbit_eV": 1.75, "least_direct_gap_with_spin_orbit_eV": 1.85, "dimensions_of_bonding": 3, "is_polar": false, "nearest_neighbours_Å": {"P–N": 1.59, "Pa–N": 2.26, "Ac–N": 2.34}, "neighbours": {"Ac1": "12 N (6 at 2.89 and 6 at 3.32 Å)", "Ac2": "10 N (1 at 2.34, 6 at 2.88 and 3 at 3.12 Å)", "Pa": "6 N at 2.26 Å [PaN₆ octahedron, angles 86 to 94°]", "P": "4 N (1 at 1.59 and 3 at 1.67 Å)", "N1": "1 P at 1.59 Å and 4 Ac (1 at 2.34 and 3 at 3.32 Å)", "N2": "1 P at 1.67 Å, 1 Pa at 2.26 Å and 4 Ac (2 at 2.88, 1 at 2.89 and 1 at 3.12 Å)"}, "shortest_distances_of_other_pairs_Å": {"Ac–P": 3.38, "Ac–Pa": 3.58}, "lowest_mixture_of_other_formulas": [{"formula": "Ac2P3N7", "space_group": "C2/c", "share_of_atoms": 0.391, "formation_energy_eV_per_atom": -1.235, "structure_is_by_analogy": true}, {"formula": "Ac3PN5", "space_group": "I4/mcm", "share_of_atoms": 0.361, "formation_energy_eV_per_atom": -1.304, "structure_is_from": "Alexandria"}, {"formula": "AcPa3N6", "space_group": "P2_1/m", "share_of_atoms": 0.238, "formation_energy_eV_per_atom": -1.858, "structure_is_from": "Alexandria"}, {"formula": "AcP", "space_group": "Fm-3m", "share_of_atoms": 0.01, "formation_energy_eV_per_atom": -1.75, "structure_is_by_analogy": true}], "energy_above_that_mixture_meV_per_atom": -67}, "notes_on_the_results": {"notes": ["The hull is built from a list of measured and predicted phases of these elements, in the same method. Most of those were relaxed by a learned potential and then loosely by DFT, which in a few left the potential's cell as it was. Where a further search of such a phase's structure and magnetic order ended lower and lowers the hull, that result counts.", "Through its 12 N, Ac1 shares faces with 6 Ac and 2 Pa, edges with 6 Ac and 6 P, and corners with 6 Ac. Through its 10 N, Ac2 shares faces with 6 Ac, 3 Pa and 1 P, edges with 3 P, and corners with 9 Ac and 1 P. Through its 6 N, Pa shares faces with 8 Ac, and corners with 6 P. Through its 4 N, P shares a face with 1 Ac, edges with 6 Ac, and corners with 1 Ac and 3 Pa.", "The formation energy is relative to fcc Ac, tetragonal Pa, black P (measured enthalpies usually start from red P or else from white P, which lies higher) and N₂ molecules.", "No moments survive from a start with parallel spins.", "The band gap is indirect, from Γ to A. The least direct gap lies at Γ."]}, "run_times": {"relaxation_and_ground_state": ["The learned potential PET-MAD, first guess at the structure, which DFT may not use (14 atoms): 16 s on 4 vCPUs (AMD EPYC).", "r²SCAN single point, 3 runs (14 atoms): from 10 s (36 k-points) to 47 s (4×4×4 k-mesh, spin-polarised) on 4 vCPUs (Intel Xeon), summing to 81 s.", "r²SCAN relaxation (14 atoms, 4×4×4 k-mesh, 9 steps): 39 s on 4 vCPUs (AMD EPYC).", "r²SCAN single point with band energies, 2 runs (14 atoms, 4×4×4 k-mesh): 9 s (bands at 13 k-points) and 24 s (bands at 39 k-points) on 4 vCPUs.", "r²SCAN+SOC single point with band energies, 2 runs (14 atoms, 36 k-points): 35 s (bands at 9 k-points) and 3.2 min (with a search for the band edges over many further k-points) on 16 vCPUs (Intel Xeon).", "Together these used 72 vCPU-minutes."]}}